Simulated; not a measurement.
{"property": "adsorption energy", "adsorbate": "MeOH", "adsorbate_name": "methanol", "adsorbate_formula": "CH4O", "surface": "bare Ag(111)", "series": ["Adsorption of water and the alcohols, ROH, on bare Ag(111), changing the group R", "Adsorption of MeOH on the close-packed faces of bare metals, changing the metal"], "definition": "The energy of the slab with one adsorbate, less those of the relaxed clean slab and the free adsorbate, so that a negative one means binding. It has no zero-point, thermal or spin–orbit term.", "method": "Plane-wave PAW DFT, with a dipole correction and Gaussian smearing of 0.2 eV, extrapolated to none. r²SCAN+rVV10 relaxed the slabs at a cutoff of 570 eV with a shifted 2×2 mesh, and their energies are single points with a shifted 4×4 mesh. rev-vdW-DF2, vdW-DF2 and RPBE each relaxed the lowest structure and its references again, with no search of its own (so a looser form may be lower in it) and with the slab scaled to its own lattice, at 510 eV (570 for vdW-DF2). The free adsorbate is in a box, at Γ with 0.01 eV of smearing. The DFT code's cutoffs are the middle of a smooth edge, and its single points have its search for lower electronic states. The slab's runs have no spin.", "slab": "The slab was cut from the bulk crystal, with 4 atomic layers. The lowest 2 are held at the bulk's places. Its cell has 64 Ag, and one adsorbate on one side, which is 0.87 per nm².", "search": "The learned potential PET-MAD with D3 and another learned potential proposed poses from 208 starts and 48 further moves. DFT took a few steps in 10 trials, and went on to relax 4. The search was for the whole molecule, and didn't look for its reactions, whose products may lie much lower. Starts were put in contact, so a barrier may lie between the gas and a structure here.", "known_errors": "Against 16 measured energies of NH₃ and small organic molecules on Cu, Ag, Au and Pt, r²SCAN+rVV10 failed our check. It missed them by 0.22 eV on average (31% of their mean), always binding too strongly, and changes between like cases by 0.22 eV (42%). The other methods' errors in the energies were 11% in rev-vdW-DF2, 34% in vdW-DF2 and 55% in RPBE (4 cases). Against the RPA on its own structures, on Cu, Ru, Mo and TiN, r²SCAN+rVV10 bound molecules more strongly by 0.42 eV on average (44%, in 38 cases), and atoms and radicals by 0.45 eV (12%, in 17). rev-vdW-DF2 did so by 21% and 13%. In 70 random cases, two searches that were at least as thorough as this one differed by over 0.05 eV in five (by up to 1.2 eV, or about 50%), and in a sixth only one of them found a minimum with the molecule whole. So a lower structure is missed in a few per cent or more. In 25 cases, 1.3 to 2 times the area moved the energy by 0.02 eV on average (1%), and 0.19 at most. On ten metallic faces two more held layers moved CO's and O's energies by 0.06 eV on average (2%), and by 0.13 at most.", "adsorption_energy_eV": {"r²SCAN+rVV10": -0.46, "rev-vdW-DF2": -0.35, "vdW-DF2": -0.31, "RPBE": -0.03}, "agreement": "The 4 functionals agree on the sign. They span 0.43 eV, or 93% of r²SCAN+rVV10's value.", "in_r²SCAN+rVV10": {"geometry": {"about": "A bond here is a distance within 0.4 Å of the sum of two covalent radii, or 0.3 Å with H.", "binding": "Its O is bonded to 1 Ag of the surface.", "bonds_to_the_surface": {"adsorbate O (which had bonds to 1 C and 1 H) to surface Ag": {"ang": [2.49], "bond_index_ICOBI": [0.08]}}, "height_of_its_lowest_O_over_the_outermost_Ag_ang": 2.51, "its_most_changed_bonds_free_and_adsorbed_ang": {"C–O": [[1.42, 1.432]], "C–H": [[1.095, 1.089], [1.088, 1.092], [1.095, 1.096]], "O–H": [[0.96, 0.965]]}, "angles_free_and_adsorbed_deg": {"at its bonded O": [[108.1], [108.7]]}, "largest_move_in_the_slab_but_for_H_ang": {"Ag": 0.03}, "shortest_distance_to_its_periodic_images_ang": 8.81}, "parts_of_the_energy_eV": {"straining_the_slab": 0.01, "straining_the_adsorbate": 0.0, "joining_the_two_in_those_shapes": -0.47}, "rVV10's_term_within_the_whole_eV": -0.2, "bader_charges_e": {"net_on_the_adsorbate's_atoms": -0.01, "at_its_closest_bonds_before_and_after": {"adsorbate O (which had bonds to 1 C and 1 H)": [-1.11, -1.12], "surface Ag": [-0.02, 0.1]}}, "dipole_of_the_free_adsorbate_debye": 1.6, "work_function_clean_and_covered_eV": [4.51, 4.03], "d_band_centre_of_the_clean_site_from_the_fermi_level_eV": {"Ag": -4.39}, "vibrations": {"about": "Harmonic and unscaled. The slab is fixed. Modes against the surface are rough, and those under 100 cm⁻¹ aren't listed.", "free_per_cm": [3829, 3113, 3035, 2982, 1507, 1494, 1472, 1373, 1172, 1082, 1041, 301], "adsorbed_per_cm": [3743, 3112, 3060, 2978, 1491, 1477, 1457, 1353, 1162, 1069, 1009, 407, 171, 133, 112], "change_of_zero_point_energy_on_adsorption_eV": 0.03}, "other_relaxed_structures": [{"binding": "Its O is near enough to the surface's Ag for a long or partial bond.", "closest_bonds": ["adsorbate O (which had bonds to 1 C and 1 H) to surface Ag, 2.67 Å"], "energy_from_the_same_zero_eV": -0.42}], "structure": {"about": "In Å, from the slab's nearest atom, with z along the outward normal.", "cell_ang": [[11.53, 0.0, 0.0], [-5.765, 9.985, 0.0], [0.0, 0.0, 24.0]], "adsorbate": ["C -1.14 0.38 3.17", "O -0.05 -0.25 2.48", "H -1.03 1.45 3.01", "H -2.11 0.06 2.77", "H -1.09 0.16 4.24", "H -0.14 -1.21 2.57"], "nearest_atoms_of_the_slab": ["Ag 0.00 0.00 0.00", "Ag -2.90 -0.01 -0.04", "Ag -1.45 -2.51 -0.04", "Ag -1.45 2.50 -0.04", "Ag 1.44 -2.52 -0.04", "Ag 2.89 -0.01 -0.03", "Ag 1.44 2.50 -0.03", "Ag -4.33 2.49 -0.03", "Ag -4.33 -2.50 -0.02", "Ag 0.00 -5.00 -0.02"]}}, "as_the_other_functionals_relaxed_it": {"rev-vdW-DF2": {"lattice_longer_by_percent": 0.8, "binding": "Its O is near enough to the surface's Ag for a long or partial bond.", "distance_from_its_O_to_Ag_ang": 2.55}, "vdW-DF2": {"lattice_longer_by_percent": 6.2, "binding": "Its O is near enough to the surface's Ag for a long or partial bond.", "distance_from_its_O_to_Ag_ang": 2.68}, "RPBE": {"lattice_longer_by_percent": 3.3, "binding": "No atom of it is within bonding distance of the surface, and it has no ordinary hydrogen bond.", "distance_from_its_O_to_Ag_ang": 3.63}}, "orbital_levels_from_the_vacuum_eV": {"about": "An empty level within 1.2 eV of the vacuum is left out.", "r²SCAN+rVV10": {"free_adsorbate": {"highest_filled": -6.6}}}, "runs_below": "They are those on the slab with its adsorbate, and any that ran out of memory. The references' had like inputs, and are left out with their warnings. The first steps were stopped after six on purpose, which the DFT code can call a failure.", "run_times": ["relaxations with a learned potential, and not DFT (70 atoms): 17 s on one shared H100.", "search for poses with the learned potential PET-MAD-S 1.6.0 and D3 (70 atoms): 754 s on 16 vCPUs (AMD EPYC).", "r²SCAN+rVV10 first steps from several poses in the DFT code, 3 runs (70 atoms): 619 to 3,044 s each on 8 vCPUs (AMD EPYC, Intel Xeon).", "r²SCAN+rVV10 relaxation, 2 runs (70 atoms): 65 to 107 s each on 8 vCPUs (AMD EPYC).", "r²SCAN+rVV10 forces at displaced structures, for vibrations, in the DFT code (70 atoms): 4,424 s on 8 vCPUs (Intel Xeon).", "r²SCAN+rVV10 single point, 4 runs (70 atoms): 206 to 829 s each on 16 vCPUs (AMD EPYC, Intel Xeon).", "rev-vdW-DF2 relaxation (70 atoms): 271 s on 8 vCPUs (Intel Xeon).", "rev-vdW-DF2 single point (70 atoms): 111 s on 16 vCPUs (AMD EPYC).", "vdW-DF2 relaxation (70 atoms): 408 s on 8 vCPUs (Intel Xeon).", "vdW-DF2 single point (70 atoms): 184 s on 16 vCPUs (Intel Xeon).", "RPBE relaxation (70 atoms): 408 s on 8 vCPUs (AMD EPYC).", "RPBE single point (70 atoms): 107 s on 16 vCPUs (AMD EPYC)."]}